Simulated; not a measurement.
{"formula": "Cr3Fe3GeAs2", "space_group": "P-62m", "property": "Bader charges", "method": {"name": "r²SCAN, with Bader's analysis of the density", "program": "our DFT code", "known_error": "In our tests on over 100 crystals, our DFT code's and VASP's mean charges of an element differed by 0.01 e in the median, and by about 0.3 e at most, in perchlorates, where our DFT code's match a calculation with all the electrons."}, "notes": ["A Bader charge is not an oxidation state: in a salt it's usually smaller, and in an alloy it also counts how the atoms share the space.", "Our own script averages the atoms' charges, and gives any maximum of the density on a bond between two like atoms of a non-metal or metalloid to those atoms.", "Electrons between the atoms, as in an electride, count as an atom's unless the density has a maximum there.", "The remaining notes are on the crystal's structure and ground state.", "r²SCAN puts the magnetic metals Cr, Fe and Co too low in energy beside many of their compounds, so one that has been made can seem unstable, most of all where that element is among its competing phases.", "r²SCAN can give a metal moments that are too large, or that the real one lacks, and can choose the wrong order.", "r²SCAN's large moments on Cr made several metals' volumes over 5% too large in our tests."], "structure": {"cell": {"a": 6.143, "c": 3.919}, "sites": [["Cr", "3f", 0.4227, 0, 0], ["Fe", "3g", 0.7639, 0, 0.5], ["Ge", "1a", 0, 0, 0], ["As", "2d", "1/3", "2/3", 0.5]], "relaxed_in": "r²SCAN", "starting_structure": "a calculated one from the Materials Project"}, "values": {"mean_charges_e": {"Cr": 0.87, "Fe": 0.13, "Ge": -0.74, "As": -1.14}, "mean_basin_volumes_Å3": {"Cr": 11.8, "Fe": 12.3, "Ge": 16.6, "As": 19.6}}, "ground_state": {"method": "r²SCAN", "program": "our DFT code", "energy_above_hull_meV_per_atom": 114, "magnetic_order": "ferrimagnetic"}, "run_times": {"this_property": ["Our DFT code, r²SCAN single point with Bader charges (9 atoms, 832 k-points, spin-polarised): 1.7 min on 4 vCPUs (AMD EPYC)."]}}